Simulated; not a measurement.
{"formula": "Gd2Co3Zn14", "space_group": "R-3m", "property": "magnetic moments under pressure", "method": {"name": "r²SCAN, from cells of slightly less and more volume with the shape and atoms relaxed, at 0 K", "program": "dft", "known_error": "In our tests of r²SCAN on three strongly magnetic metals, the net moment's fall with pressure was within 12% of the measured one in two of them, but three times too small in YFe₂, and in 29 crystals whose d ln m/d ln V was 1 or more, another meta-GGA found no magnetic order in half, and typically differed by a factor of two in the rest."}, "notes": ["The remaining notes are on the crystal's structure and ground state.", "r²SCAN puts the magnetic metals Cr, Fe and Co too low in energy beside many of their compounds, so one that has been made can seem unstable, most of all where that element is among its competing phases.", "A non-collinear magnetic order, of which none was calculated, may be lower.", "r²SCAN can give a metal moments that are too large, or that the real one lacks, and can choose the wrong order."], "caution": "Some of these results are doubtful; see the notes after them.", "structure": {"cell": {"a": 8.746, "c": 12.883}, "sites": [["Gd", "6c", 0, 0, 0.3343], ["Co", "9d", 0.5, 0, 0.5], ["Zn", "6c", 0, 0, 0.1032], ["Zn", "18f", 0.2912, 0, 0], ["Zn", "18h", 0.1646, 0.8354, 0.1817]], "relaxed_in": "r²SCAN", "starting_structure": "a calculated one from the Open Quantum Materials Database"}, "values": {"log_moment_slope_with_log_volume": 0.34, "hydrostatic_bulk_modulus_GPa": 101}, "ground_state": {"method": "r²SCAN", "program": "dft", "energy_above_hull_meV_per_atom": 15, "magnetic_order": "antiferromagnetic"}, "notes_on_the_results": {"notes": ["Those differ slightly, which adds to the error of any difference between the runs, and can by itself fail a check.", "With 2% less and more volume (steps of 0.02 in ln V), and the shape and atoms relaxed, in the same magnetic order, the pressure changes by +2.12 and −1.92 GPa, which is a bulk modulus of 101 GPa. Each 1% of volume changes a by 0.33% and c by 0.34%.", "The integral of the spin density's size, which is 1.08 μB per atom, changes by −0.70% when squeezed and by +0.66% when stretched, so d ln m/d ln V is 0.34.", "The remaining notes are on the crystal's structure and ground state.", "In its magnetic order, a distortion strains the crystal by up to 0.4% and shifts atoms by up to 0.01 Å, which is averaged out in the structure that is given."]}, "run_times": {"this_property": ["r²SCAN relaxation in a fixed cell, 6 runs (38 atoms, 160 k-points, spin-polarised): from 2.5 min (2 steps) to 4.1 min (4 steps) on 16 vCPUs (AMD EPYC), summing to 19 min.", "r²SCAN relaxation in a fixed cell (38 atoms, 160 k-points, spin-polarised, 4 steps): 2.6 h on 16 vCPUs (AMD EPYC).", "Together these used 47 vCPU-hours."]}}